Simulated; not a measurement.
{"formula": "Rb4AsBr", "space_group": "C2/c", "property": "relaxed structure and formation energy", "method": {"name": "r²SCAN+rVV10", "program": "dft"}, "notes": ["A learned potential took the relaxation's first steps, and DFT finished it. No distortion of lower symmetry was looked for, except any that an order of spins or orbitals brings, so the crystal may be unstable against one.", "The hull is built from a list of measured and predicted phases of these elements, in the same method. Most of those were relaxed by a learned potential and then loosely by DFT, which in a few left the potential's cell as it was.", "A label such as Rb1 counts that element's sites, in the structure's order.", "The formation energy is relative to bcc Rb, grey As and solid Br₂.", "Our list of phases has no other structure of this formula, so none was compared."], "caution": "Some of these results are doubtful; see the notes after them.", "structure": {"cell": {"a": 10.863, "b": 15.137, "c": 8.002, "beta": 124.32}, "sites": [["Rb", "8f", 0.128, 0.1772, 0.0658], ["Rb", "8f", 0.1889, 0.4484, 0.2442], ["As", "4e", 0, 0.6371, 0.25], ["Br", "4e", 0, 0.0174, 0.25]], "relaxed_in": "r²SCAN+rVV10", "before_relaxation": {"source": "a calculated one from the Alexandria database", "space_group": "C2/c", "cell": {"a": 11.199, "b": 15.545, "c": 8.338, "beta": 126.11}, "sites": [["Rb", "8f", 0.1314, 0.1824, 0.0681], ["Rb", "8f", 0.1906, 0.4541, 0.2338], ["As", "4e", 0, 0.6359, 0.25], ["Br", "4e", 0, 0.0291, 0.25]]}}, "values": {"formation_energy_eV_per_atom": -0.904, "energy_above_hull_meV_per_atom": 37, "cohesive_energy_eV_per_atom": 2.22, "band_gap_eV": 0.0, "states_at_fermi_level_per_eV_per_atom": 0.04, "unenhanced_sommerfeld_coefficient_mJ_per_K2_per_mol_of_atoms": 0.09, "density_g_per_cm3": 3.04, "volume_Å3_per_atom": 45.28, "magnetic_order": "none", "dimensions_of_bonding": 3, "is_polar": false, "nearest_neighbours_Å": {"Rb–As": 3.49, "Rb–Br": 3.5}, "neighbours": {"Rb1": "2 As at 3.49 and 3.50 Å and 2 Br at 3.50 and 3.61 Å [RbAs₂Br₂, with angles of 69 to 140°]", "Rb2": "2 Br at 3.51 and 3.56 Å and 2 As at 3.52 and 3.53 Å [RbBr₂As₂, all to one side, with angles of 70 to 156°]", "As": "8 Rb at 3.49 to 3.53 Å", "Br": "8 Rb at 3.50 to 3.61 Å [distorted BrRb₈ square antiprism]"}, "shortest_distances_of_other_pairs_Å": {"Rb–Rb": 3.85}, "lowest_mixture_of_other_formulas": [{"formula": "Rb3As", "space_group": "P6_3cm", "share_of_atoms": 0.667, "formation_energy_eV_per_atom": -0.42, "structure_is_by_analogy": true}, {"formula": "RbBr", "space_group": "Pm-3m", "share_of_atoms": 0.333, "formation_energy_eV_per_atom": -1.985, "structure_is_from": "the Materials Project"}], "energy_above_that_mixture_meV_per_atom": 37}, "notes_on_the_results": {"notes": ["The states at the Fermi level are averaged over about 0.1 eV. Its bands overlap so little that this average may be what gives it most of them, so they and the Sommerfeld coefficient are only rough.", "The RbBr in the mixture lies 3 meV per atom below its usual form, which is in space group Fm-3m (COD 9009737).", "The relaxed crystal is itself among the listed phases, one from Alexandria.", "No moments survive from a start with parallel spins.", "Any gap is under 0.05 eV, as the valence and conduction bands touch or nearly do. They are at most 0.02 eV apart.", "Its bands, in r²SCAN+rVV10, touch or overlap only slightly, and that functional can close a real gap."], "on_the_method": {"known_error": "On compounds with a large volume per atom in our tests, it missed measured formation enthalpies by 0.06 eV per atom and volumes by 1.7% on average. Its competing phases and elements may have used any of our builds. Put on one zero, their energies agreed within 0.13 meV per atom in nine of ten, but about one magnetic run in fifty ended in another state."}}, "run_times": {"relaxation_and_ground_state": ["The learned potential PET-MAD, first guess at the structure, which DFT may not use (12 atoms): 13 s on 4 vCPUs (AMD EPYC).", "r²SCAN+rVV10 single point (12 atoms, 16 k-points, spin-polarised): 21 s on 4 vCPUs (Intel Xeon).", "r²SCAN+rVV10 single point, 2 runs (12 atoms, 60 k-points, light settings): 6 s (spin-polarised) and 9 s on 16 vCPUs.", "r²SCAN+rVV10 relaxation, 2 runs (12 atoms): 19 s (168 k-points, 2 steps) and 24 s (80 k-points, 7 steps) on 16 vCPUs (Intel Xeon).", "r²SCAN+rVV10 single point with band energies, 2 runs (12 atoms, 90 k-points): 11 s (bands at 130 k-points) and 14 s (bands at 15 k-points) on 16 vCPUs.", "Together these used 24 vCPU-minutes."]}}